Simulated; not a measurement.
{"formula": "TiN", "space_group": "Fm-3m", "property": "the optical frequencies, with the atoms that move in each", "method": {"name": "lattice dynamics at Γ, starting from the crystal as relaxed in HSE06+D3", "program": "our DFT code", "run_in": "HSE06+D3", "as_run": ["Our DFT code calculated the vibrations at Γ from displacements in HSE06+D3, for the relaxed crystal. No second code here has checked a metal's vibrations in a hybrid."], "in_general": "The harmonic frequencies at the zone centre of the primitive cell are calculated in the ground state's own method and magnetic order, for a metal or an insulator. They leave out the longitudinal shift, anharmonicity and the rest of the zone, so they can't show that a crystal is stable. Against 15 or more crystals' measurements, r²SCAN's and HSE06's highest frequency was typically 2 or 3% off, more if soft. Our DFT code gives the force constants, or VASP the forces on displaced atoms, from which our own scripts take them. The scripts impose the crystal's symmetry and the acoustic sum rule, and find the modes."}, "notes": ["Our DFT code calculated the vibrations at Γ from displacements in HSE06+D3, for the relaxed crystal. No second code here has checked a metal's vibrations in a hybrid."], "values": {"lowest_optical_vibration_at_Γ_in_cm⁻¹": 588, "highest_vibration_at_Γ_without_the_longitudinal_shift_in_cm⁻¹": 588}, "structure": {"cell": {"a": 4.16}, "sites": [["Ti", "4a", 0, 0, 0], ["N", "4b", 0.5, 0.5, 0.5]], "relaxed_in": "HSE06+D3", "starting_structure": "a measured one from the Crystallography Open Database"}, "notes_on_the_results": {"notes": ["Optical vibrations at Γ in cm⁻¹: 588 (×3). Its kinetic energy is 77% N and 23% Ti.", "Each element's frequency in cm⁻¹, if one of its atoms moved in every primitive cell, all in step, with the other atoms held, as a root mean square over sites and directions: Ti 280 and N 517. That leaves out the forces between an atom and its own copies, the nearest 2.9 Å away, so an atom that moved alone could be far faster. The root mean square of all the frequencies at Γ, with the three acoustic ones as zero, is 416 cm⁻¹."]}, "run_times": {"this_calculation": ["Our DFT code, HSE06+D3 finite-difference Γ-point phonons with their ground state (2 atoms, 22×22×22 k-mesh): 53 s on 32 vCPUs (AMD EPYC).", "Our DFT code, r²SCAN+rVV10 single point with band energies (2 atoms, 13×13×13 k-mesh, bands at 332 k-points): 4 s on 4 vCPUs (Intel Xeon).", "Together these used 29 vCPU-minutes."]}}